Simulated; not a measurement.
{"formula": "C6H2Cl3OTl", "space_group": "C2/c", "property": "orbital make-up of the electronic states", "method": {"name": "r²SCAN+rVV10, with Löwdin's projections of the states", "program": "our DFT code", "known_error": "In our tests on 61 crystals, our DFT code and VASP agreed within 0.05 eV on a centre and 1 point on a share nine times in ten, but another choice of orbitals often changes a share by 10 to 60% of itself, and typically moves a centre by 0.1 eV, or by 0.3 for an early metal's d and 0.7 for a metal's p."}, "notes": ["Our DFT code projects the states on free atoms' orbitals, made orthogonal by Löwdin's method, and our own script averages over energy, so counts and shares are approximate.", "A shell's centre is the mean energy of the middle 80% of its filled states, over all its element's atoms, and its marks are the means around their 10% and 90% points. Its count includes its share of the bonds, so a formally empty shell has one too.", "What a shell has below the lowest energy that is counted, as in the 2s bands of N, O and F, is left out, so its count can be short.", "Energies are from the valence-band top, and states are counted down to −12 eV, or −17 for Tl 6s. A shell may have gaps between its marks, so its centre is a mean and needn't be a level. Weight in a distant band can pull a mark far out, and the centre too.", "The shares of the highest filled and the lowest empty state are means over any states that are degenerate with them. Those within 0.3 eV can differ, since a flatter band nearby can outweigh that state.", "The rest of the states lies in shells that aren't named, such as most elements' outer s, or in no orbital, as between the atoms.", "These states are calculated without spin–orbit coupling, which would split Tl 6p.", "The remaining notes are on the crystal's structure and ground state.", "The gap in r²SCAN+rVV10 is typically 20 to 30% too narrow, by our tests.", "With spin–orbit coupling a gap in r²SCAN+rVV10 is usually too narrow, so it needn't be nearer the real one than the gap without."], "caution": "The crystal's structure or ground state is in some doubt; see the notes after the results.", "structure": {"cell": {"a": 30.305, "b": 3.744, "c": 16.165, "beta": 121.79}, "sites": [["Tl", "8f", 0.0125, 0.2153, 0.1179], ["H", "8f", 0.1813, 0.3547, 0.9444], ["H", "8f", 0.2141, 0.2658, 0.7222], ["C", "8f", 0.0995, 0.3952, 0.0327], ["C", "8f", 0.1188, 0.3385, 0.9706], ["C", "8f", 0.1371, 0.4572, 0.6238], ["C", "8f", 0.1692, 0.409, 0.9952], ["C", "8f", 0.1878, 0.3807, 0.6514], ["C", "8f", 0.2035, 0.4502, 0.5866], ["O", "8f", 0.0516, 0.326, 0.0074], ["Cl", "8f", 0.0756, 0.1749, 0.8539], ["Cl", "8f", 0.1187, 0.3571, 0.7064], ["Cl", "8f", 0.2331, 0.1468, 0.3789]], "relaxed_in": "r²SCAN+rVV10", "starting_structure": "a measured one from the Crystallography Open Database"}, "values": {"filled_shells": {"Tl 6s": {"electrons_per_atom": 1.8, "centre_eV": -3.84, "lower_mark_eV": -6.9, "upper_mark_eV": -1.4}, "Tl 6p": {"electrons_per_atom": 0.7, "centre_eV": -4.19, "lower_mark_eV": -7.9, "upper_mark_eV": -0.8}, "H 1s": {"electrons_per_atom": 0.7, "centre_eV": -6.47, "lower_mark_eV": -10.0, "upper_mark_eV": -4.5}, "C 2p": {"electrons_per_atom": 2.6, "centre_eV": -5.5, "lower_mark_eV": -9.7, "upper_mark_eV": -1.0}, "O 2p": {"electrons_per_atom": 4.7, "centre_eV": -3.83, "lower_mark_eV": -7.7, "upper_mark_eV": -0.7}, "Cl 3p": {"electrons_per_atom": 5.0, "centre_eV": -3.96, "lower_mark_eV": -7.2, "upper_mark_eV": -2.0}}, "shares_within_0.3_eV_of_the_valence_band_top_percent": {"C 2p": 52, "O 2p": 23, "Cl 3p": 18, "Tl 6s": 3, "Tl 6p": 3, "the rest": 2}, "shares_within_0.3_eV_of_the_conduction_band_bottom_percent": {"Tl 6p": 63, "C 2p": 13, "Cl 3p": 5, "O 2p": 3, "Tl 6s": 1, "the rest": 14}, "shares_of_the_highest_filled_state_percent": {"C 2p": 57, "O 2p": 22, "Cl 3p": 18, "Tl 6p": 1, "the rest": 1}, "shares_of_the_lowest_empty_state_percent": {"Tl 6p": 70, "C 2p": 11, "O 2p": 4, "Cl 3p": 4, "the rest": 10}}, "ground_state": {"method": "r²SCAN+rVV10", "program": "our DFT code", "energy_above_hull_meV_per_atom": 316, "magnetic_order": "none"}, "notes_on_the_results": {"notes": ["The remaining notes are on the crystal's structure and ground state.", "The ground state's band edges weren't searched for again with spin–orbit coupling, so its gap with that may be too wide."]}, "run_times": {"this_property": ["Our DFT code, r²SCAN+rVV10 single point with density of states (52 atoms, 7×7×7 k-mesh, 15×15×15 k-mesh for the density of states): 22 min on 16 vCPUs (AMD EPYC)."]}}